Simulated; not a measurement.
{"formula": "CsTi3Bi5", "space_group": "P6/mmm", "property": "the elastic constants, and the bulk, shear and Young's moduli, in a hybrid", "method": {"name": "small strains in a hybrid, starting from the crystal as relaxed in HSEsol", "program": "dft", "run_in": "HSEsol", "in_general": "The crystal is strained slightly along each independent direction, in the hybrid that relaxed it and its own magnetic order. Each cell's atoms are relaxed on a coarse k-mesh, and r²SCAN's change of stress on a fine one corrects for that, except in a magnetic or correlated insulator, or where a strain nearly closes r²SCAN's gap. The moduli are Hill's means at 0 K. The DFT code relaxes the crystal and each strained cell's atoms, and gives the stresses. Our own scripts combine them and fit the constants.", "caveats": ["Those differ slightly, which adds to the error of any difference between the runs, and can by itself fail a check."]}, "caution": "Some of these results are doubtful; see the notes after them.", "structure": {"cell": {"a": 5.701, "c": 9.602}, "sites": [["Cs", "1a", 0, 0, 0], ["Ti", "3g", 0.5, 0, 0.5], ["Bi", "1b", 0, 0, 0.5], ["Bi", "4h", "1/3", "2/3", 0.2484]], "relaxed_in": "HSEsol", "starting_structure": "a calculated one from the Open Quantum Materials Database"}, "values": {"bulk_modulus_in_GPa": null, "shear_modulus_in_GPa": null, "Young's_modulus_in_GPa": null}, "notes_on_the_results": {"notes": ["There are no reliable elastic constants in HSEsol. A strained cell lies 1.7 meV per atom lower than it would if its stress were linear in the strain, so the stresses give no reliable elastic constants. That can happen where a strain lets an open shell's orbitals or spins settle into another state, or where the crystal is near an instability.", "A linear fit to the stresses all the same gives, in GPa, C₁₁ = 104, C₁₂ = 38.0, C₁₃ = 11.3, C₃₃ = 19.8, C₄₄ = 9.4 (atoms relaxed under strains of about 2%, x along a and y in the plane of a and b). Hill's mean of those gives a bulk modulus of 28.7 GPa and a shear modulus of 17.6 GPa. These numbers may be far off, and don't count as results."]}, "run_times": {"this_calculation": ["r²SCAN relaxation in a fixed cell for the elastic constants, 10 runs (9 atoms, 600 k-points, spin-polarised): from 72 s (3 steps) to 7.0 min (4 steps) on 16 vCPUs, summing to 31 min.", "HSEsol relaxation in a fixed cell for the elastic constants, 8 runs (9 atoms, 32 k-points, spin-polarised): from 2.1 min to 11 min (both of those: 4 steps) on 16 vCPUs, summing to 44 min.", "r²SCAN single point for the elastic constants, 13 runs (9 atoms): from 10 s (32 k-points) to 30 s (48 k-points, spin-polarised) on 4 vCPUs (Intel Xeon), summing to 4.2 min.", "r²SCAN single point for the elastic constants, 3 runs (9 atoms, 600 k-points): 35 to 50 s each on 4 vCPUs (Intel Xeon), summing to 2.2 min.", "r²SCAN single point for the elastic constants, 4 runs (9 atoms, 600 k-points, spin-polarised): 84 s to 3.4 min each on 16 vCPUs, summing to 9.7 min.", "HSEsol single point for the elastic constants, 4 runs (9 atoms, 48 k-points): from 26 s to 11 min (spin-polarised) on 16 vCPUs, summing to 17 min.", "Together these used 27 vCPU-hours."]}}